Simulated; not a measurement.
{"formula": "ZrRuIr2", "space_group": "P4/mmm", "property": "plasma frequency and Fermi velocity", "method": {"name": "r²SCAN", "program": "The DFT code and BoltzTraP2 26.3.1", "known_error": "In our tests on 28 metals, its plasma frequencies missed the measured ones by 13% in the median and were mostly too high, most of all in the magnets Fe and FeSn, at 1.7 and 2.6 times the measured."}, "notes": ["BoltzTraP2 interpolated the bands from 5202 irreducible k-points. The sums over the Fermi surface are at 300 K, without spin–orbit coupling. The plasma frequency is Drude's, unscreened. All electrons are taken to have one mean free path λ, which isn't calculated. Correlations that make electrons heavier are left out."], "structure": {"cell": {"a": 3.953, "c": 3.942}, "sites": [["Zr", "1a", 0, 0, 0], ["Ru", "1c", 0.5, 0.5, 0], ["Ir", "2e", 0, 0.5, 0.5]], "relaxed_in": "r²SCAN", "starting_structure": "a calculated one from the Alexandria database"}, "values": {"plasma_frequency_eV": 6.76, "rms_fermi_velocity_1e5_m_per_s": 5.21, "resistivity_times_mean_free_path_1e-16_ohm_m2": 6.22, "lowest_plasma_frequency_eV": 6.73, "highest_plasma_frequency_eV": 6.78, "resistivity_times_mean_free_path_along_best_axis_1e-16_ohm_m2": 6.17, "resistivity_times_mean_free_path_along_worst_axis_1e-16_ohm_m2": 6.33}, "ground_state": {"method": "r²SCAN", "program": "dft", "energy_above_hull_meV_per_atom": 50, "magnetic_order": "none"}, "notes_on_the_results": {"notes": ["The plasma frequency is 6.78 eV in the ab plane and 6.73 along c, with a root mean square of 6.76. On their own k-mesh, these sums have 0.99 states per eV and atom at the Fermi level.", "The resistivity times λ is 6.17 × 10⁻¹⁶ Ω m² in the ab plane and 6.33 along c, with a harmonic mean of 6.22."]}, "run_times": {"this_property": ["r²SCAN single point with band energies, 7 runs (4 atoms, 686 k-points): from 8 s (bands at 120 k-points) to 32 s (bands at 755 k-points) on 4 vCPUs, summing to 90 s.", "r²SCAN single point with band energies, 4 runs (4 atoms, 686 k-points): from 9 s (bands at 1,872 k-points) to 11 s (bands at 1,734 k-points) on 16 vCPUs (AMD EPYC), summing to 41 s.", "BoltzTraP2, band interpolation and Boltzmann transport, 4 runs (4 atoms, 7 bands): from 12 s (120 irreducible k-points) to 33 s (1,872 irreducible k-points) on 4 vCPUs (AMD EPYC), summing to 71 s.", "BoltzTraP2, band interpolation and Boltzmann transport (4 atoms, 7 bands, 5,202 irreducible k-points): 2.9 min on 32 vCPUs (AMD EPYC).", "Together these used 1.9 vCPU-hours."]}}